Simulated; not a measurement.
{"formula": "FeHC5O4", "space_group": "C2/m", "property": "magnetic moments under pressure", "method": {"name": "r²SCAN, from cells of slightly less and more volume with the shape and atoms relaxed, at 0 K", "program": "dft", "known_error": "In our tests of r²SCAN on three strongly magnetic metals, the net moment's fall with pressure was within 12% of the measured one in two of them, but three times too small in YFe₂, and in 29 crystals whose d ln m/d ln V was 1 or more, another meta-GGA found no magnetic order in half, and typically differed by a factor of two in the rest."}, "notes": ["The remaining notes are on the crystal's structure and ground state.", "Without a U, r²SCAN can turn an insulating oxide or halide with moments into a metal.", "r²SCAN can give a metal moments that are too large, or that the real one lacks, and can choose the wrong order."], "caution": "The crystal's structure or ground state is in some doubt; see the notes after the results.", "structure": {"cell": {"a": 6.183, "b": 17.401, "c": 4.611, "beta": 116.25}, "sites": [["Fe", "4g", 0, 0.2092, 0], ["H", "4i", 0.1908, 0, 0.4371], ["C", "4i", 0.3288, 0, 0.6844], ["C", "8j", 0.0893, 0.4297, 0.1618], ["C", "8j", 0.2122, 0.3603, 0.3504], ["O", "8j", 0.201, 0.135, 0.347], ["O", "8j", 0.2384, 0.3004, 0.2065]], "relaxed_in": "r²SCAN", "starting_structure": "a measured one from the Crystallography Open Database"}, "values": {"log_moment_slope_with_log_volume": -0.38, "hydrostatic_bulk_modulus_GPa": 44.7}, "ground_state": {"method": "r²SCAN", "program": "dft", "energy_above_hull_meV_per_atom": 166, "magnetic_order": "ferromagnetic", "kind_of_order_is_decided_in_this_method": false}, "notes_on_the_results": {"notes": ["With 2% less and more volume (steps of 0.02 in ln V), and the shape and atoms relaxed, in the same magnetic order, the pressure changes by +0.96 and −0.82 GPa, which is a bulk modulus of 44.7 GPa. Each 1% of volume changes a by 0.86%, b by 0.09% and c by 0.28%, and the angles too.", "The integral of the spin density's size, which is 0.38 μB per atom, changes by +0.80% when squeezed and by −0.73% when stretched, so d ln m/d ln V is −0.38. The net moment doesn't change.", "The remaining notes are on the crystal's structure and ground state.", "A distortion to a lower symmetry strains the crystal by up to 0.2% and shifts atoms by up to 0.05 Å, which is averaged out in the structure that is given."]}, "run_times": {"this_property": ["r²SCAN relaxation in a fixed cell, 9 runs (44 atoms, 220 k-points, spin-polarised): from 4.6 min (4 steps) to 9.5 min (6 steps) on 16 vCPUs (AMD EPYC), summing to 62 min."]}}